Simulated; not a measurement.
{"formula": "Sr2CuIrO6", "space_group": "I4/m", "property": "relaxed structure and formation energy", "method": {"name": "r²SCAN+U (U = 3 eV on Cu)", "program": "dft", "known_error": "On oxides, oxysalts and halides of mono- and divalent Cu in our tests, each left out of the fit of its elements' energies, it missed measured formation enthalpies by 0.02 eV per atom on average. Its competing phases and elements may have used any of our builds. Put on one zero, their energies agreed within 0.13 meV per atom in nine of ten, but about one magnetic run in fifty ended in another state."}, "notes": ["A learned potential took the relaxation's first steps, and DFT finished it. No distortion of lower symmetry was looked for, except any that an order of spins or orbitals brings, so the crystal may be unstable against one.", "The values with spin–orbit coupling rest on a further run, with no atom moved and the spins started along c. All the others leave it out.", "The hull is built from a list of measured and predicted phases of these elements, in the same method. Most of those were relaxed by a learned potential and then loosely by DFT, which in a few left the potential's cell as it was.", "The energies of the metals with a U, and of O₂, F₂ and Cl₂, each have a shift that is fitted to measured formation enthalpies.", "A label such as O1 counts that element's sites, in the structure's order.", "The formation energy is relative to fcc Sr (ferromagnetic in r²SCAN, unlike the real metal; the moments lower that metal by about 8 meV per Sr atom), Cu's fitted energy, fcc Ir and O₂'s fitted energy.", "Our list of phases has no other structure of this formula, so none was compared.", "Its gap is called direct or indirect in the zone of the magnetic cell, which is twice as large as the crystal's primitive cell and folds its bands.", "The magnetic orders were compared without spin–orbit coupling, which is strong on Ir, and can change which is lowest.", "r²SCAN+U can choose the wrong magnetic order, or give one to a crystal that really has none.", "Where Cu is beyond divalent, the gap and the moments can be false: r²SCAN with a U gave both to LaCuO₃, whose films are paramagnetic metals (Wang et al., arXiv:2504.07369, 2025)."], "caution": "Some of these results are doubtful; see the notes after them.", "values": {"formation_energy_eV_per_atom": -1.898, "energy_above_hull_meV_per_atom": 0, "band_gap_eV": 0.66, "gap_is_direct": false, "least_direct_gap_eV": 0.69, "density_g_per_cm3": 7.11, "volume_Å3_per_atom": 12.3, "magnetic_order": "antiferromagnetic", "kind_of_order_is_decided_in_this_method": true, "net_moment_μB_per_formula_unit": 0.0, "formation_energy_with_spin_orbit_eV_per_atom": -1.907, "band_gap_with_spin_orbit_eV": 0.6, "dimensions_of_bonding": 3, "is_polar": false, "nearest_neighbours_Å": {"Ir–O": 1.93, "Cu–O": 1.96, "Sr–O": 2.6}, "neighbours": {"Sr": "12 O (4 at 2.60, 4 at 2.69 and 4 at 3.14 Å) [distorted SrO₁₂ cuboctahedron]", "Cu": "6 O (4 at 1.96 and 2 at 2.33 Å) [CuO₆ octahedron, uneven bonds]", "Ir": "6 O at 1.93 Å [IrO₆ octahedron]", "O1": "1 Ir at 1.93 Å, 1 Cu at 2.33 Å (Ir–O–Cu 180°) and 4 Sr at 2.69 Å", "O2": "1 Ir at 1.93 Å, 1 Cu at 1.96 Å (Ir–O–Cu 155°) and 4 Sr (2 at 2.60 and 2 at 3.14 Å)"}, "shortest_distances_of_other_pairs_Å": {"Sr–Cu": 3.43, "Sr–Ir": 3.43, "Sr–Sr": 3.8, "Cu–Ir": 3.8}, "lowest_mixture_of_other_formulas": [{"formula": "Sr7Ir4O19", "space_group": "C2/m", "share_of_atoms": 0.6, "formation_energy_eV_per_atom": -2.081, "structure_is_by_analogy": true}, {"formula": "CuO", "space_group": "C2/c", "share_of_atoms": 0.2, "formation_energy_eV_per_atom": -0.813, "structure_is_from": "the Materials Project"}, {"formula": "Sr3IrO6", "space_group": "P1", "share_of_atoms": 0.2, "formation_energy_eV_per_atom": -2.394, "structure_is_by_analogy": true}], "energy_above_that_mixture_meV_per_atom": -8}, "structure": {"cell": {"a": 5.373, "c": 8.52}, "sites": [["Sr", "4d", 0, 0.5, 0.25], ["Cu", "2a", 0, 0, 0], ["Ir", "2b", 0, 0, 0.5], ["O", "4e", 0, 0, 0.2731], ["O", "8h", 0.1978, 0.3065, 0]], "relaxed_in": "r²SCAN+U (U = 3 eV on Cu)", "before_relaxation": {"source": "a calculated one, made by putting other elements into a structure from the Materials Project or the Crystallography Open Database and relaxing it with the learned potential PET-OMat", "space_group": "I4/m", "cell": {"a": 5.357, "c": 8.831}, "sites": [["Sr", "4d", 0, 0.5, 0.25], ["Cu", "2a", 0, 0, 0], ["Ir", "2b", 0, 0, 0.5], ["O", "4e", 0, 0, 0.2765], ["O", "8h", 0.1848, 0.315, 0]]}}, "notes_on_the_results": {"notes": ["Through its 12 O, Sr shares faces with 6 Sr, 4 Cu and 4 Ir, and corners with 12 Sr. Through its 6 O, Cu shares faces with 8 Sr, and corners with 6 Ir. Through its 6 O, Ir shares faces with 8 Sr, and corners with 6 Cu.", "In its magnetic order, a distortion shifts atoms by up to 0.03 Å, which is averaged out in the structure that is given.", "Occupations of the d shells' natural orbitals, out of 1 for each spin, with U = 3 eV on Cu: Cu, majority 1.00, 0.99 × 2, 0.98 × 2 and minority 0.99 × 3, 0.98, 0.34.", "The electrons with a U may settle in several states, and this is the lowest that a search found in this cell.", "The crystal has moments on Ir, which has no U, and in our tests on such compounds the gap in r²SCAN+U was typically a third of HSE06's."]}, "run_times": {"relaxation_and_ground_state": ["The learned potential PET-MAD, first guess at the structure, which DFT may not use (10 atoms): 13 s on 4 vCPUs (AMD EPYC).", "r²SCAN+U single point, 12 runs: from 8 s (10 atoms, 6×6×6 k-mesh, light settings) to 9.5 min (20 atoms, 256 k-points, spin-polarised) on 4 vCPUs, summing to 13 min.", "r²SCAN+U single point, 7 runs (spin-polarised): from 9 s to 35 s (both of those: 20 atoms, 108 k-points, light settings) on 16 vCPUs, summing to 2.3 min.", "r²SCAN+U single point (20 atoms, 108 k-points, spin-polarised, light settings): 4 s on one H100 GPU.", "r²SCAN+U search for the lowest filling of the orbitals, 3 runs (spin-polarised, light settings): from 10 s to 27 s (both of those: 10 atoms, 3×3×3 k-mesh) on 4 vCPUs, summing to 52 s.", "r²SCAN+U relaxation (10 atoms, 300 k-points, spin-polarised, 6 steps): 59 s on 4 vCPUs (Intel Xeon Platinum 8259CL).", "r²SCAN+U relaxation (20 atoms, 90 k-points, spin-polarised, 6 steps): 6 s on one H100 GPU.", "r²SCAN+U relaxation, 2 runs (spin-polarised): 17 s (20 atoms, 72 k-points, 5 steps) and 71 s (10 atoms, 7×7×7 k-mesh, 7 steps) on 16 vCPUs.", "r²SCAN+U single point with band energies, 3 runs (20 atoms, spin-polarised): from 24 s (60 k-points, bands at 13 k-points) to 58 s (256 k-points, bands at 274 k-points) on 16 vCPUs (AMD EPYC), summing to 2.0 min.", "r²SCAN+U single point with band energies (20 atoms, 256 k-points, bands at 15 k-points, spin-polarised): 5 s on one H100 GPU.", "r²SCAN+U+SOC single point with band energies (20 atoms, 60 k-points, bands at 13 k-points): 1.9 min on 16 vCPUs (AMD EPYC).", "Together these used 3.1 vCPU-hours and 15 s of an H100."]}}